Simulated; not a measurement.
{"step": "Si–H → H in one of that atom's back bonds", "site": "a dangling bond on Si, backed by one Ge, one O and one Si", "place": "0.7 Å into the Si₀.₅Ge₀.₅ from interface 1, the upper (001) face of Si₀.₅Ge₀.₅ under SiO₂", "stack": "HfO₂/SiO₂ on Si₀.₅Ge₀.₅(001)", "series": ["X–H → H in one of that atom's back bonds (X is the site's own atom), at the dangling bond that H102 leaves in a stack of HfO₂/SiO₂ on Si(001), and in stacks of the same bonding, by the channel's share of Ge"], "model": "The clean cell has 289 atoms and is 10.9 × 10.9 Å in the plane. It repeats 16 Å of Si₀.₅Ge₀.₅, 6 Å of amorphous SiO₂, 10 Å of amorphous HfO₂ and 6 Å of amorphous SiO₂, with no vacuum. The cell is a periodic stack of 16 Å of Si₀.₅Ge₀.₅(001), at Si's r²SCAN lattice in the plane, and 10 Å of amorphous HfO₂, of about 9.5 g/cm³, with 6 Å of amorphous SiO₂ between them on each side. The alloy is ordered, and its outermost plane on each face is all Si. The channel's two faces have 24 Si–O and 4 Si–H bonds, and 2 Si–Si between their own atoms. The film has just enough oxygen to close every shell. The learned potentials NEP89 and PET-MAD melted the film and cooled it over about 160 ps, with restraints that kept the faces' chosen bonds, the layers and a small dipole, and kept it from crystallising. It was chosen from several such quenches for a clean gap and a weak field in the channel, in r²SCAN, as HfO₂/SiO₂ on Si(001), whose elements were then changed. r²SCAN made and undid 12 defects in it, to let it settle, and relaxed its atoms and its period. A real interface has many local structures, and this is only one model.", "method": "Plane-wave PAW DFT in our DFT code, with waves that fade out about a cutoff of 510 eV and end at 561, the one k-point (¼, ¼, ¼) and 0.01 eV of Gaussian smearing. A model of springs sketched routes for this step, with its possible partners and the sides from which they meet. PET-MAD and another learned potential followed those, and proposed 3 routes. The meta-GGA r²SCAN took a single point at each one's top, and relaxed the ends of each, with all atoms free in a fixed lattice. It ran a climbing-image nudged elastic band of five inner images on 1 of them. The screened hybrid HSE06 then relaxed that route's ends and band again. The values in the double range-separated hybrid HISS are single points on HSE06's structures. The values in the GGA RPBE are single points on r²SCAN's structures. The periodic images of each stage's fitted dipole are removed by this study's own model of layered dielectrics. Every functional's start, top and end were solved with a search for lower electronic states. This is one step at one site of one model, and another mechanism can be lower. The energies have no vibrations, tunnelling or temperature.", "known_errors": "Against 10 measured activation energies of H₂'s reaction with dangling bonds and of the H's loss, with zero-point terms, HSE06 was 0.35 eV off on average (16% of their size). That missed our marks, but beat predicting no change between like cases. The others' mean misses were: HISS 0.36 eV (17%), r²SCAN 0.39 eV (18%). At the Si and Ge of a channel, its barriers counted from H₂ in the gas were on average 0.33 eV too low (21%), and its energies to free an H atom 0.48 eV too high (18%). Some of the measured barriers count from H₂ dissolved in the oxide, which could move that first error by 0.1 eV (6%) either way. Those are all in Si, SiGe, SiC or SiO₂, and no other material's, passivant's or step's energy was checked. In 162 cases drawn at random, a wider search from another seed found a top over 0.1 eV lower in r²SCAN for 11, by up to 1.05 eV (65% of its barrier). In 124 cases, VASP's r²SCAN barrier on the same structures differed by 0.01 eV on average (0.9%).", "notes": ["In HSE06 and r²SCAN the end lies under 0.03 eV below the top, and so is hardly a minimum."], "conventions": "The reaction energy is the end's less the start's. Each is this route's own local minimum, with the reactants or the products side by side, and their lowest form can lie well under it. Atoms keep their numbers in the clean stack, but for added ones and the site's own H, which follow those, and z runs across the layers. Each near atom is given in one periodic image, so a bond may cross the cell's edge. An IAO charge is an atom's charge in our DFT code's intrinsic atomic orbitals.", "bonds_in_HSE06": {"broken": ["Si88–Si91"], "formed": ["Si88–H290"]}, "barrier_eV": {"HSE06": 2.19, "HISS": 2.41, "r²SCAN": 2.11, "RPBE": 1.98}, "reverse_barrier_eV": {"HSE06": 0.03, "HISS": 0.06, "r²SCAN": 0.01, "RPBE": 0.01}, "reaction_energy_eV": {"HSE06": 2.17, "HISS": 2.36, "r²SCAN": 2.1, "RPBE": 1.97}, "agreement_of_the_functionals": {"spread_of_the_barrier": "0.43 eV, or 20% of HSE06's barrier", "all_give_the_reaction_energy_one_sign": true}, "paths": {"HSE06": {"distance_along_it_angstrom": [0.0, 0.39, 0.75, 1.18, 1.54, 1.94, 2.3], "uncorrected_energy_eV": [0.0, 0.06, 0.27, 0.92, 1.84, 2.19, 2.17], "lengths_angstrom": {"Si88–Si91": [2.32, 2.31, 2.29, 2.35, 2.58, 2.84, 3.02], "Si88–H290": [3.15, 3.0, 2.74, 2.32, 2.04, 1.77, 1.61]}}, "r²SCAN": {"distance_along_it_angstrom": [0.0, 0.39, 0.77, 1.14, 1.59, 1.95, 2.22], "uncorrected_energy_eV": [0.0, 0.06, 0.29, 0.83, 1.88, 2.11, 2.1], "lengths_angstrom": {"Si88–Si91": [2.33, 2.31, 2.3, 2.34, 2.63, 2.87, 3.0], "Si88–H290": [3.15, 3.0, 2.71, 2.36, 2.02, 1.77, 1.64]}}}, "hydrogen's_vibrations_in_r²SCAN": {"moving_atoms_with_all_others_held": ["H290"], "harmonic_modes_per_cm": {"start": [675, 795, 2192], "top": [476, 742, 1773], "end": [624, 894, 1656]}, "note": "The top's unstable mode needs atoms that are held here, so it isn't among these, and the top's zero-point term keeps a mode too many.", "zero_point_energy_to_add_eV": {"barrier": {"H": -0.042, "D": -0.029}, "reverse_barrier": {"H": -0.011, "D": -0.008}, "reaction_energy": {"H": -0.03, "D": -0.021}}}, "rates": {"about": "Estimates as (kT/h) exp(−barrier/kT), with any zero-point term above, and with no entropy or tunnelling. They are for atoms that already lie as at that end, so the supply of a reactant isn't in them. A barrier under 0.15 eV has none, nor has a path with no top between its ends, or an end that is held or that lies over a dip. The isotope ratio is from the harmonic partition functions of the modes above. An error of 0.1 eV is a factor of 18 at 125 °C, and of 6 at 400 °C.", "forward at 125 °C": {"log10_per_second": {"HSE06": -14.3, "HISS": -17.1, "r²SCAN": -13.3, "RPBE": -11.6}, "spread_in_decades": 5.5, "rate_over_that_with_D_for_every_moving_H": 1.3}, "forward at 400 °C": {"log10_per_second": {"HSE06": -2.9, "HISS": -4.6, "r²SCAN": -2.3, "RPBE": -1.4}, "spread_in_decades": 3.2, "rate_over_that_with_D_for_every_moving_H": 1.1}}, "electrons_in_HSE06": {"gap of Si₀.₅Ge₀.₅, eV": 0.74, "start": {"iao_charges": {"H290": -0.1, "Si91": 0.69, "Si88": -0.16}}, "top": {"iao_charges": {"H290": -0.07, "Si91": 0.52, "Si88": -0.04}, "localised orbitals over the valence edge of Si₀.₅Ge₀.₅": [{"eV": -0.44, "spin": "both", "filling": 1.0, "largest_shares": {"Si91": 0.21, "Si88": 0.11, "H290": 0.07, "Ge81": 0.07}}]}, "end": {"iao_charges": {"H290": -0.1, "Si91": 0.52, "Si88": 0.03}, "localised orbitals over the valence edge of Si₀.₅Ge₀.₅": [{"eV": -0.45, "spin": "both", "filling": 1.0, "largest_shares": {"Si91": 0.29, "Ge81": 0.13, "H290": 0.07, "Si88": 0.06}}]}}, "ends_in_HSE06": {"start": [{"atom": "H290", "bonds_angstrom": {"Si91": 1.477}}, {"atom": "Si91", "bonds_angstrom": {"H290": 1.477, "O97": 1.661, "Si88": 2.324, "Ge81": 2.34}, "bond_angles_degrees": [107.7, 107.7, 107.9, 109.7, 110.7, 113.1]}, {"atom": "Si88", "bonds_angstrom": {"Si91": 2.324, "Si80": 2.36, "Si75": 2.361, "Si96": 2.377}, "bond_angles_degrees": [101.4, 105.0, 106.0, 110.2, 113.1, 119.4]}], "end": [{"atom": "H290", "bonds_angstrom": {"Si88": 1.607, "Si91": 1.638}, "bond_angles_degrees": [137.2]}, {"atom": "Si91", "bonds_angstrom": {"H290": 1.638, "O97": 1.675, "Ge81": 2.399}, "bond_angles_degrees": [102.3, 103.0, 103.6]}, {"atom": "Si88", "bonds_angstrom": {"H290": 1.607, "Si75": 2.341, "Si80": 2.354, "Si96": 2.378}, "bond_angles_degrees": [87.9, 101.6, 107.2, 113.2, 122.8, 122.9]}]}, "near_atoms_in_HSE06_angstrom": {"start": {"H290": [0.94, -0.66, 0.89], "Si91": [0.2, -1.3, -0.21], "Si88": [-1.01, 0.3, -1.39], "O97": [-0.89, -2.41, 0.38], "Si96": [-2.43, 1.31, 0.22], "O107": [-1.74, 1.54, 1.7], "O129": [-0.63, -0.61, 2.78], "Si175": [-0.87, 0.98, 2.96], "Si75": [0.36, 1.67, -2.75], "Ge81": [1.74, -2.44, -1.54], "O205": [0.56, 1.72, 2.99], "O99": [-3.64, 0.26, 0.53], "Si80": [-2.4, -1.05, -2.73], "O103": [2.7, 2.17, 1.46], "Si217": [-0.16, -2.03, 3.42], "O272": [1.28, -2.54, 2.83], "Si94": [-2.0, -3.54, -0.06], "O101": [3.28, -3.22, 1.17], "Ge73": [0.35, -3.89, -2.84], "Ge87": [-3.66, 3.0, -1.07], "Si90": [2.83, -4.01, -0.18], "Si119": [2.8, -3.15, 2.71], "Si72": [-1.01, 3.02, -4.1], "Ge71": [-3.73, 0.29, -4.16]}, "top, those over 0.1 Å from the start": {"H290": [0.0, 0.0, 0.0], "Si91": [0.46, -1.47, 0.23]}, "end, those over 0.1 Å from the start": {"H290": [-0.06, -0.05, -0.29], "Si91": [0.5, -1.47, 0.3], "Si88": [-1.06, 0.42, -1.47]}}, "other_routes_in_r²SCAN": ["Its end relaxed to the start's bonds, or most of the way."], "run_times": ["r²SCAN relaxation in our DFT code (289 atoms): 192 s on 16 vCPUs (AMD EPYC).", "r²SCAN single point with a search for lower states in our DFT code, 4 runs (289 atoms): 259 to 821 s each on 32 vCPUs (AMD EPYC, Intel Xeon).", "sketches of the reaction's routes from a model of springs: 6 s on 2 vCPUs (Intel Xeon).", "searches for saddles and their ends with a learned potential, and not DFT (289 atoms): 12 s on one shared H100.", "r²SCAN single point in our DFT code, 3 runs (289 atoms): 92 to 153 s each on 16 vCPUs (AMD EPYC, Intel Xeon).", "r²SCAN relaxation of a reaction's end in our DFT code, 5 runs (289 atoms): 174 to 477 s each on 16 vCPUs (AMD EPYC, Intel Xeon, Intel Xeon 6975P-C).", "search of the reaction's routes with the learned potential PET-MAD (289 atoms): 591 s on 16 vCPUs (AMD EPYC).", "r²SCAN elastic band in our DFT code (289 atoms): 810 s on 32 vCPUs (Intel Xeon).", "HSE06 relaxation in our DFT code (289 atoms): 46 s on one H200.", "HSE06 single point with a search for lower states in our DFT code (289 atoms): 80 s on one H200.", "HSE06 relaxation of a reaction's end in our DFT code, 2 runs (289 atoms): 469 to 622 s each on 32 vCPUs (AMD EPYC).", "HSE06 elastic band in our DFT code (289 atoms): 153 s on one H100.", "HSE06 single point with a search for lower states in our DFT code, 3 runs (289 atoms): 86 to 89 s each on one H100.", "HISS single point with a search for lower states in our DFT code, 3 runs (289 atoms): 101 to 117 s each on one H100.", "HISS single point with a search for lower states in our DFT code (289 atoms): 98 s on one H200.", "RPBE single point with a search for lower states in our DFT code, 4 runs (289 atoms): 137 to 544 s each on 32 vCPUs (AMD EPYC, Intel Xeon).", "r²SCAN displacements of hydrogen in our DFT code, 3 runs (289 atoms): 352 to 482 s each on 16 vCPUs (AMD EPYC, Intel Xeon)."]}